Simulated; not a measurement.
{"formula": "PdClF2", "space_group": "P1", "property": "electric field gradients and quadrupole couplings", "method": {"name": "r²SCAN", "program": "dft", "known_error": "In our tests on 74 crystals, none a known magnet or with a U, 83 quadrupole couplings lay typically 10% from the measured ones, but small ones can be far off, and in four salts with nearly degenerate d orbitals Fe's Mössbauer splittings were mostly 1.6 to 3 times too large."}, "notes": ["The gradients are for atoms at rest. Vzz is the tensor's principal value of largest size. A coupling is the size of eQVzz/h, for the isotope's tabulated quadrupole moment Q (Stone, IAEA, INDC(NDS)-0833, 2021). A site's number counts its element's sites in the structure's order.", "The gradients are those of the magnetic state, whose order, uneven filling of the orbitals or slight distortion can give a site a gradient or an asymmetry that the structure's symmetry forbids. Where it makes a site's atoms differ, the largest is given. An NQR line leaves out the hyperfine field of that order, which would split it.", "The remaining notes are on the crystal's structure and ground state.", "r²SCAN can choose the wrong magnetic order, or give one to a crystal that really has none."], "caution": "Some of these results are doubtful; see the notes after them.", "structure": {"cell": {"a": 5.288, "b": 5.351, "c": 5.823, "alpha": 93.37, "beta": 115.13, "gamma": 117.94}, "sites": [["Pd", "1a", 0, 0, 0], ["Pd", "1a", 0.038, 0.5289, 0.5005], ["Cl", "1a", 0.5003, 0.4462, 0.2379], ["Cl", "1a", 0.8041, 0.2353, 0.735], ["F", "1a", 0.147, 0.905, 0.7676], ["F", "1a", 0.1492, 0.7806, 0.2391], ["F", "1a", 0.5356, 0.6351, 0.768], ["F", "1a", 0.8763, 0.1131, 0.2408]], "relaxed_in": "r²SCAN", "starting_structure": "a calculated one from the Alexandria database"}, "values": {"sites": {"Pd1": {"Vzz_1e21_V_per_m2": null}, "Pd2": {"Vzz_1e21_V_per_m2": null}, "Cl1": {"Vzz_1e21_V_per_m2": 27.7, "asymmetry": 0.75, "Vzz_axis": "at 12° to its shortest bond (to Pd)", "isotope": "35Cl", "quadrupole_coupling_size_MHz": 54.6, "highest_NQR_line_MHz": 29.8}, "Cl2": {"Vzz_1e21_V_per_m2": 28.5, "asymmetry": 0.73, "Vzz_axis": "towards a neighbouring Pd", "isotope": "35Cl", "quadrupole_coupling_size_MHz": 56.3, "highest_NQR_line_MHz": 30.5}, "F1": {"Vzz_1e21_V_per_m2": 22.4, "asymmetry": 0.28}, "F2": {"Vzz_1e21_V_per_m2": 21.0, "asymmetry": 0.26}, "F3": {"Vzz_1e21_V_per_m2": 20.5, "asymmetry": 0.33}, "F4": {"Vzz_1e21_V_per_m2": 21.6, "asymmetry": 0.38}}}, "ground_state": {"method": "r²SCAN", "program": "dft", "energy_above_hull_meV_per_atom": 47, "magnetic_order": "antiferromagnetic"}, "notes_on_the_results": {"notes": ["In 10²¹ V/m², Vzz comes out as +3.17 (asymmetry 0.63) at Pd1 and +3.34 (asymmetry 0.58) at Pd2. That isn't given as a value, since it's what is left of large parts that cancel, on which our codes have disagreed.", "By Löwdin's projections, Cl1's p orbital along the axis of Vzz holds 1.46 electrons, and the two across it 1.87 each on average; Cl2's p orbital along the axis of Vzz holds 1.45 electrons, and the two across it 1.88 each on average. These counts move charge from anions to cations, so they compare only between sites with like neighbours, and to about 0.03 electron. In our tests such counts followed large changes of a gradient, but not always those of about 10%.", "The remaining notes are on the crystal's structure and ground state.", "The crystal's relaxation began in space group Cc with 8 atoms in the primitive cell, and didn't keep that symmetry.", "Without a U, the gap in r²SCAN of a compound with moments on an open d shell can be several times too narrow."]}, "run_times": {"this_property": ["r²SCAN single point with electric field gradients (16 atoms, 400 k-points, spin-polarised): 71 s on 16 vCPUs (AMD EPYC).", "r²SCAN single point (16 atoms, 400 k-points, spin-polarised): 5.2 min on 16 vCPUs (Intel Xeon).", "Together these used 1.7 vCPU-hours."]}}